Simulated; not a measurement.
{"formula": "Tl2MnCr3F12", "space_group": "R-3m", "property": "band gap", "method": {"name": "HSE06, without phonons or spin–orbit coupling", "program": "dft", "known_error": "In our tests HSE06 and r²SCAN disagreed on which magnets are half-metals, as on Co₂MnSi and Co₂FeSi, and we have no test of one spin's gap against measurement."}, "notes": ["HSE06 exaggerates a metal's splitting of the spins, and can make a half-metal of one that really has no such gap, or no moments.", "The calculation keeps the crystal's symmetry, so it could miss a gap that needs orbitals or charges to order, or atoms to pair.", "The remaining notes are on the crystal's structure and ground state.", "r²SCAN+U can choose the wrong magnetic order, or give one to a crystal that really has none."], "caution": "The crystal's structure or ground state is in some doubt; see the notes after the results.", "values": {"band_gap_eV": 0.0, "gap_of_one_spin_eV": 4.68, "sizes_of_the_largest_moments_within_atomic_spheres_μB": {"Mn": 4.27, "Cr": 2.69}}, "structure": {"cell": {"a": 7.494, "c": 18.013}, "sites": [["Tl", "6c", 0, 0, 0.333], ["Mn", "3a", 0, 0, 0], ["Cr", "9d", 0.5, 0, 0.5], ["F", "18h", 0.1219, 0.8781, 0.1877], ["F", "18h", 0.1374, 0.8626, 0.938]], "relaxed_in": "r²SCAN+U (U = 1.7 eV on Mn and 1 eV on Cr)", "starting_structure": "a calculated one from the Alexandria database"}, "ground_state": {"method": "r²SCAN+U", "program": "dft", "energy_above_hull_meV_per_atom": 14, "band_gap_eV": 0.0, "band_gap_with_spin_orbit_eV": 0.0, "magnetic_order": "ferrimagnetic", "kind_of_order_is_decided_in_this_method": false}, "notes_on_the_results": {"notes": ["It is a half-metal in HSE06: the minority spin has a gap of 4.68 eV, with the Fermi level about 3.3 eV above the gap's lower edge.", "In r²SCAN+U it is a half-metal too.", "The remaining notes are on the crystal's structure and ground state.", "The lowest calculated mixture of competing phases rests on the fitted energy of Cr, with which that metal's compounds are usually off by 0.1 eV for each of its atoms, and seldom by over 0.3. Alloys and other metal-rich compounds of Cr are left out in r²SCAN+U, and one of them might lower the mixture.", "The magnetic order is undecided, since the lowest states are too close to rank with confidence.", "The ground state's Fermi level lies about 0.2 eV above a gap of about 2.1 eV, with 1 electron between them for every 18 atoms.", "The crystal comes out as a metal with its U, which suits insulators: a U favours moments, and an order of charges or orbitals that would open a gap can be missed."]}, "run_times": {"this_property": ["HSE06 single point with band energies (18 atoms, 4×4×4 k-mesh, bands at 3 k-points, spin-polarised): 2.2 min on 16 vCPUs (Intel Xeon).", "HSE06 single point with band energies (18 atoms, 4×4×4 k-mesh, bands at 3 k-points, spin-polarised): 59 s on 32 vCPUs (Intel Xeon).", "PBEsol+U single point, 2 runs (18 atoms, 2×2×2 k-mesh, spin-polarised): 9 to 10 s each on 4 vCPUs (Intel Xeon).", "PBEsol+U search for the lowest filling of the orbitals (18 atoms, 2×2×2 k-mesh, spin-polarised, light settings): 92 s on 4 vCPUs (Intel Xeon).", "Together these used 75 vCPU-minutes."]}}